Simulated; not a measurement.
{"formula": "In5Ga2Sn2", "space_group": "C2/m", "property": "Bader charges", "method": {"name": "r²SCAN, with Bader's analysis of the density", "program": "our DFT code", "known_error": "In our tests on over 100 crystals, our DFT code's and VASP's mean charges of an element differed by 0.01 e in the median, and by about 0.3 e at most, in perchlorates, where our DFT code's match a calculation with all the electrons."}, "notes": ["Sites are numbered by element in the order of the structure's list, and are given only where an element's atoms differ by 0.05 e or more.", "A Bader charge is not an oxidation state: in a salt it's usually smaller, and in an alloy it also counts how the atoms share the space.", "Our own script averages the atoms' charges, and gives any maximum of the density on a bond between two like atoms of a non-metal or metalloid to those atoms.", "Electrons between the atoms, as in an electride, count as an atom's unless the density has a maximum there.", "The values leave out spin–orbit coupling.", "The remaining notes are on the crystal's structure and ground state.", "r²SCAN puts grey tin, the reference for Sn, about 0.1 eV per atom too far below white tin, the metal (against the real difference in Mehl et al., arXiv:2010.07168). So a metal's formation energy can be about 0.1 eV too high for each Sn atom, as our fit to measured intermetallics also finds, with a wide scatter. That changes its energy above the hull only where elemental Sn is a competing phase."], "values": {"mean_charges_e": {"In": 0.17, "Ga": -0.27, "Sn": -0.15}, "charges_of_unlike_sites_e": {"In1": 0.15, "In2": 0.21, "In3": 0.13}, "mean_basin_volumes_Å3": {"In": 26.2, "Ga": 22.0, "Sn": 30.0}}, "structure": {"cell": {"a": 13.598, "b": 4.523, "c": 7.7, "beta": 97.04}, "sites": [["In", "2a", 0, 0, 0], ["In", "4i", 0.148, 0, 0.5494], ["In", "4i", 0.3315, 0, 0.9207], ["Ga", "4i", 0.2468, 0, 0.2571], ["Sn", "4i", 0.466, 0, 0.291]], "relaxed_in": "r²SCAN", "starting_structure": "a calculated one from the Alexandria database"}, "ground_state": {"method": "r²SCAN", "program": "our DFT code", "energy_above_hull_meV_per_atom": 71, "magnetic_order": "none"}, "run_times": {"this_property": ["Our DFT code, r²SCAN single point with Bader charges (9 atoms, 432 k-points): 36 s on 16 vCPUs (Intel Xeon)."]}}